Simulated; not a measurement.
{"formula": "C12H10Cl3P", "space_group": "C2/c", "property": "relaxed structure and formation energy", "method": {"name": "r²SCAN+rVV10", "program": "dft", "known_error": "On molecular and organic crystals with hydrogen in our tests, none with a Hubbard U, it put 14 formation energies 0.1 eV per atom below their measured enthalpies, and made volumes 5% too small, on average. Its competing phases and elements may have used any of our builds. Put on one zero, their energies agreed within 0.13 meV per atom in nine of ten, but about one magnetic run in fifty ended in another state."}, "notes": ["A learned potential took the relaxation's first steps, and DFT finished it. No distortion of lower symmetry was looked for, except any that an order of spins or orbitals brings, so the crystal may be unstable against one.", "The hull is built from a list of measured and predicted phases of these elements, in the same method. Most of those were relaxed by a learned potential and then loosely by DFT, which in a few left the potential's cell as it was.", "The formation energy leaves out zero-point energy, which matters with so much hydrogen.", "The cohesive energy is relative to free atoms, and not to free molecules.", "An organic compound can lie far above the hull and still keep, since its bonds change only over high barriers.", "The groups are judged by their atoms' distances, and leave out bonds to metals.", "A label such as C1 counts that element's sites, in the structure's order.", "The formation energy is relative to graphite, H₂ molecules, black P (measured enthalpies usually start from red P or else from white P, which lies higher) and Cl₂ molecules.", "Our list of phases has no other structure of this formula, so none was compared.", "In a crystal of molecules, the gap in r²SCAN+rVV10 was typically 35 to 45% narrower than by G₀W₀ in our tests."], "values": {"formation_energy_eV_per_atom": -0.114, "energy_above_hull_meV_per_atom": 151, "cohesive_energy_eV_per_atom": 4.86, "band_gap_eV": 3.78, "gap_is_direct": false, "least_direct_gap_eV": 3.82, "density_g_per_cm3": 1.62, "volume_Å3_per_atom": 11.5, "magnetic_order": "none", "covalent_groups_of_non_metals_per_formula_unit": {"C12H10Cl3P": 1}, "dimensions_of_bonding": 0, "is_polar": false, "nearest_neighbours_Å": {"C–H": 1.08, "C–C": 1.39, "C–P": 1.8, "P–Cl": 2.02}, "neighbours": {"C1": "2 C at 1.39 Å (121° apart) and 1 P at 1.80 Å", "C2, C3, C4, C5 and C6": "1 H at 1.08 Å and 2 C at 1.39 Å (C–C–C 119 to 120°)", "H1, H2, H3, H4 and H5": "1 C at 1.08 Å", "P": "2 C at 1.80 Å (124° apart) and 3 Cl (1 at 2.02 and 2 at 2.25 Å)", "Cl1 and Cl2": "1 P at 2.02 to 2.25 Å"}, "lowest_mixture_of_other_formulas": [{"formula": "C4H12PCl", "space_group": "P6_3mc", "share_of_atoms": 0.494, "formation_energy_eV_per_atom": -0.318, "structure_is_by_analogy": true}, {"formula": "C", "share_of_atoms": 0.352}, {"formula": "HCl", "space_group": "Cmc2_1", "share_of_atoms": 0.11, "formation_energy_eV_per_atom": -0.632, "structure_is_from": "the Materials Project"}, {"formula": "PCl3", "space_group": "P2_12_12_1", "share_of_atoms": 0.044, "formation_energy_eV_per_atom": -0.875, "structure_is_by_analogy": true}], "energy_above_that_mixture_meV_per_atom": 151}, "structure": {"cell": {"a": 14.406, "b": 10.604, "c": 7.879, "beta": 96.53}, "sites": [["C", "8f", 0.1099, 0.3234, 0.3033], ["C", "8f", 0.1118, 0.4423, 0.3787], ["C", "8f", 0.1922, 0.2635, 0.271], ["C", "8f", 0.1975, 0.5006, 0.4235], ["C", "8f", 0.2199, 0.0602, 0.604], ["C", "8f", 0.2226, 0.1782, 0.6815], ["H", "8f", 0.0481, 0.4898, 0.4029], ["H", "8f", 0.1531, 0.0162, 0.5633], ["H", "8f", 0.1583, 0.226, 0.7021], ["H", "8f", 0.1899, 0.1711, 0.2122], ["H", "8f", 0.1988, 0.4071, 0.9826], ["P", "4e", 0, 0.2437, 0.25], ["Cl", "4e", 0, 0.0531, 0.25], ["Cl", "8f", 0.0243, 0.2415, 0.9729]], "relaxed_in": "r²SCAN+rVV10", "before_relaxation": {"source": "a measured one from the Crystallography Open Database", "space_group": "C2/c", "cell": {"a": 14.565, "b": 10.903, "c": 7.941, "beta": 96.22}, "sites": [["C", "8f", 0.1095, 0.3223, 0.3004], ["C", "8f", 0.1114, 0.4368, 0.376], ["C", "8f", 0.1898, 0.2643, 0.2655], ["C", "8f", 0.1953, 0.4944, 0.4192], ["C", "8f", 0.2239, 0.0649, 0.6117], ["C", "8f", 0.2257, 0.1782, 0.689], ["H", "8f", 0.0561, 0.4751, 0.3979], ["H", "8f", 0.1668, 0.0269, 0.5792], ["H", "8f", 0.1704, 0.2164, 0.7109], ["H", "8f", 0.1874, 0.1873, 0.212], ["H", "8f", 0.1975, 0.4273, 0.9688], ["P", "4e", 0, 0.2438, 0.25], ["Cl", "4e", 0, 0.0594, 0.25], ["Cl", "8f", 0.0218, 0.2413, 0.9768]]}}, "measured": ["Measured at 208 K: a = 14.565 Å, b = 10.903 Å, c = 7.941 Å and β = 96.22° (Inorganic Chemistry, 1999; COD 4321997). The relaxed volume is 4.6% smaller. In the measured cell, the relaxed fractional coordinates put every atom but H within 0.10 Å of its measured place, and every H within 0.26 Å. A measured place of H is often rough, above all where it was found with X-rays, which hardly see H and put it too near the atom that it is bonded to."], "notes_on_the_results": {"notes": ["The strongest bonds, judged by their lengths, form separate C₁₂H₁₀PCl₃ groups, and the shortest contact between those is H–H at 2.19 Å. Between atoms other than H it is C–C at 3.34 Å.", "No moments survive from a start with parallel spins.", "The band gap is indirect, from the zone-boundary point k = (1, 0, 0) to a point near k = (0.86, 0, 0.45). The least direct gap lies at a point near k = (0, 0.67, 0). Here k is in the reciprocal axes of the conventional cell."]}, "run_times": {"relaxation_and_ground_state": ["The learned potential PET-MAD, first guess at the structure, which DFT may not use (52 atoms): 18 s on 4 vCPUs (Intel Xeon).", "r²SCAN+rVV10 single point (52 atoms, 18 k-points, spin-polarised): 11 s on 16 vCPUs (AMD EPYC).", "r²SCAN+rVV10 relaxation, 2 runs (52 atoms): 18 s (18 k-points, 11 steps) and 30 s (72 k-points, 2 steps) on 16 vCPUs.", "r²SCAN+rVV10 single point with band energies, 3 runs (52 atoms, 18 k-points): from 9 s (bands at 15 k-points) to 17 s (bands at 44 k-points) on 16 vCPUs (AMD EPYC), summing to 43 s.", "Together these used 28 vCPU-minutes."]}}